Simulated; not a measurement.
{"formula": "LaAg4Zn8", "space_group": "I4/mmm", "property": "orbital make-up of the electronic states", "method": {"name": "r²SCAN, with Löwdin's projections of the states", "program": "our DFT code", "known_error": "In our tests on 61 crystals, our DFT code and VASP agreed within 0.05 eV on a centre and 1 point on a share nine times in ten, but another choice of orbitals often changes a share by 10 to 60% of itself, and typically moves a centre by 0.1 eV, or by 0.3 for an early metal's d and 0.7 for a metal's p."}, "notes": ["Our DFT code projects the states on free atoms' orbitals, made orthogonal by Löwdin's method, and our own script averages over energy, so counts and shares are approximate.", "A shell's centre is the mean energy of the middle 80% of its filled states, over all its element's atoms, and its marks are the means around their 10% and 90% points. Its count includes its share of the bonds, so a formally empty shell has one too.", "In our tests against measurement (in arXiv:1505.05245 and arXiv:2007.11150), r²SCAN put the d states of Zn and Cd 1.6 to 3.2 eV too high.", "Energies are from the Fermi level, and states are counted down to −12 eV, or −17 for La 5d and Zn 3d. A shell may have gaps between its marks, so its centre is a mean and needn't be a level. Weight in a distant band can pull a mark far out, and the centre too.", "Densities of states are of both spins, and are converged to about 5%, except beside narrow peaks and in dips. Those at the Fermi level are averaged over about 0.1 eV, so beside a steep edge they take in its tail.", "The d shell of La is wide enough to take in part of the neighbours' states, so its weight in the filled states and at the Fermi level can be too high.", "The f shell of La is empty in the free atom, so its count is mixed in from other states, and its weight in the filled states and at the Fermi level depends much on the projection."], "caution": "Some of these results are doubtful; see the notes after them.", "values": {"filled_shells": {"La 5d": {"electrons_per_atom": 3.0, "centre_eV": -1.89, "lower_mark_eV": -6.2, "upper_mark_eV": -0.2}, "La 4f": {"electrons_per_atom": 0.1, "centre_eV": -1.95, "lower_mark_eV": -6.1, "upper_mark_eV": -0.1}, "Ag 4d": {"electrons_per_atom": 9.8, "centre_eV": -5.33, "lower_mark_eV": -6.8, "upper_mark_eV": -4.2}, "Zn 3d": {"electrons_per_atom": 10.0, "centre_eV": -7.46, "lower_mark_eV": -7.9, "upper_mark_eV": -6.8}}, "states_at_the_fermi_level_per_eV_per_atom": 0.49, "mean_states_per_eV_per_atom_in_ranges_from_the_fermi_level": {"−1.5 to 0 eV": 0.39, "−0.3 to 0 eV": 0.47, "0 to 0.3 eV": 0.47, "0 to 1.5 eV": 0.31}, "shares_at_the_fermi_level_percent": {"La 5d": 28, "Ag 4d": 4, "La 4f": 2, "Zn 3d": 1, "the rest": 65}, "states_at_the_fermi_level_per_eV_per_atom_of_its_element": {"La 5d": 1.81, "La 4f": 0.12, "Ag 4d": 0.068, "Zn 3d": 0.008}}, "structure": {"cell": {"a": 9.116, "c": 5.404}, "sites": [["La", "2a", 0, 0, 0], ["Ag", "8f", 0.25, 0.25, 0.25], ["Zn", "8i", 0.3592, 0, 0], ["Zn", "8j", 0.2762, 0.5, 0]], "relaxed_in": "r²SCAN", "starting_structure": "a calculated one from the Alexandria database"}, "ground_state": {"method": "r²SCAN", "program": "our DFT code", "energy_above_hull_meV_per_atom": 98, "magnetic_order": "none"}, "notes_on_the_results": {"notes": ["Within 1.5 eV of the Fermi level the density of states, per eV and atom and averaged over about 0.1 eV, is highest (0.53) at +0.05 eV. It stays above half of that from −1.53 to +0.38 eV, which reaches beyond those 1.5 eV. Within 1.5 eV of the Fermi level it is lowest (0.23) at +0.90 eV.", "The rest of the states lies in shells that aren't named, such as most elements' outer s, or in no orbital, as between the atoms. At the Fermi level it is so large that the named shells are a poor description. Most metals' empty p shells aren't projected on, so their neighbours' counts and shares take in part of that weight."]}, "run_times": {"this_property": ["Our DFT code, r²SCAN single point with density of states (13 atoms, 8×8×8 k-mesh, 14×14×14 k-mesh for the density of states): 62 s on 16 vCPUs (Intel Xeon)."]}}